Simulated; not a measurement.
{"material": "amorphous SiO₂/largely crystalline HfO₂ with an oxide layer of 75% Eu and 25% La", "family": "dipole layers between amorphous silica and largely crystalline hafnia", "design": {"dopant": "Eu", "codopant": "La", "share": 25}, "added_cations_1e14_per_cm2": {"Eu": 5.44, "La": 1.81}, "method": "Learned potentials made this structure. NEP89 quenched the two films, and PET-MAD relaxed them, and then, with every mass set to 25 u, melted the middle of the stack at 5000 K, held it at 3200 K for 4.5 ps, cooled it to 1400 K in 9 ps and then to 100 K, and relaxed it. r²SCAN in VASP at 420 eV (PAW, Γ point, dipole correction) then relaxed it for up to 12 steps, towards 0.12 eV/Å. Atoms tagged 0 stayed where the potentials put them, and those tagged 2 moved as one body. A threshold shift is the vacuum step of a blank, which is the same stack with a layer of HfO₂, less this stack's. The learned potential is poor for open 4f shells, so it melted Y in place of Eu, and only the DFT relaxation tells the two apart. There Eu is trivalent, with its 4f electrons held in the core, so their levels are left out of the gap. Our DFT code has no PAW file of Eu, Gd or Yb with 4f in the core, so VASP calculated these cells. The undoped ones are our DFT code's.", "check_against_measurements": "This method missed its check: for six elements, differences between mean shifts were 0.32 V off, where 0.25 was allowed and predicting no change gives 0.44. That supports a large change's direction, and not its size. The other quantities are unchecked. No measured shift was compared for Eu.", "limits": "There is no silicon channel, gate metal or fixed charge, and the layer was put at the interface by hand. The potentials have no explicit long-range electrostatics. PET-MAD's energies favour large dipoles more than r²SCAN's do, so it probably exaggerates differences between layers. The slab's free faces can set its gap. The melt's height is fixed by an assumed volume for each oxide, which the added thickness mostly repeats.", "note": "This is one small glass. Its step scatters from glass to glass by 0.6 to 1.2 V, depending on the layer, so only the mean of many is a prediction. A state's shares are of its weight inside VASP's PAW spheres, and another division would give other shares.", "zero_of_the_shifts": "The blank only adds HfO₂ to HfO₂, which should shift nothing, yet its vacuum step lies 0.26 ± 0.05 V from that of the stack with no layer, for an unknown cause. So the zero of these shifts is unsure by about that much, and those from the blank were mostly more negative than the measured ones.", "threshold_shift_of_all_cells_V": {"mean": -0.453, "standard_error": 0.068, "cells": 128, "mean_from_the_stack_with_no_layer": -0.188}, "r2SCAN": {"vacuum_step_hafnia_less_silica_eV": -0.479, "slab_gap_eV": 4.327, "highest_filled_state_shares": {"Si": 0.0, "O": 0.91, "Hf": 0.08, "Eu": 0.01, "La": 0.0}, "lowest_empty_state_shares": {"Si": 0.0, "O": 0.13, "Hf": 0.83, "Eu": 0.04, "La": 0.0}, "threshold_shift_V": -0.939, "largest_force_left_eV_per_angstrom": 0.173, "dopants": {"Eu": {"effective_coordination_number": 5.56, "oxygen_bond_angstrom": 2.305, "share_of_its_oxygens_on_Si": 0.55, "share_of_its_oxygens_on_Hf": 0.55}, "La": {"effective_coordination_number": 5.5, "oxygen_bond_angstrom": 2.456, "share_of_its_oxygens_on_Si": 0.58, "share_of_its_oxygens_on_Hf": 0.58}}, "Si_O_Si_bridges": 40, "oxygens_on_one_Si": 16, "O_O_bonds": 0}, "structure_from_the_learned_potentials": {"cell_angstrom": [10.5, 10.5, 29.0], "elements": "Si O O Si Si Si Si O O Si Si O Si O O O O O O Si O O Si O O O O Si O Si O Si O O O O O O Si O O O Si O Si O Si Si O Si O Si Si O O Si O O O O O O O Si O Si O O O O O O O O O Hf Hf Hf O O O Hf O Hf O Hf O Hf Hf Hf O O O Hf O O Hf Hf O O Hf Hf O O O Hf O O Hf O O Hf O O O O O Hf Hf O O Hf O O Hf O O Hf Hf O O O O O O O O O O O Hf O O O O O O Eu Eu O O O Eu O La Eu O La O O Eu O Eu O", "tags": "00011000001101010111011001100101111101110100111110001101111001001010101012121222221222212211211211212121112211121121212211221222211121121121112211111111111111111111", "positions_angstrom": [[0.76, 0.581, 5.74], [4.452, 4.374, 7.906], [8.65, 3.185, 6.63], [3.025, 4.906, 14.591], [9.227, 4.886, 10.321], [4.683, 7.5, 6.44], [5.706, 1.906, 5.833], [0.191, 9.733, 6.447], [2.17, 0.05, 5.088], [8.631, 1.666, 6.04], [7.055, 6.858, 10.514], [6.215, 5.724, 11.315], [9.533, 9.768, 7.59], [8.594, 6.367, 10.626], [4.379, 6.017, 5.827], [3.131, 2.349, 12.355], [1.183, 1.844, 6.666], [5.588, 3.378, 12.234], [5.838, 7.2, 13.749], [8.703, 1.742, 14.97], [5.341, 3.475, 5.568], [4.249, 7.827, 10.362], [8.718, 4.087, 17.019], [3.704, 10.429, 7.343], [3.813, 7.754, 7.796], [0.279, 8.933, 15.93], [0.192, 5.108, 11.044], [9.352, 4.511, 7.233], [2.787, 3.875, 5.93], [3.942, 3.634, 11.974], [4.206, 8.718, 5.45], [6.864, 4.405, 12.049], [10.197, 9.938, 9.075], [10.278, 6.666, 17.986], [7.282, 1.005, 14.583], [5.385, 10.114, 9.412], [7.197, 1.58, 5.29], [6.682, 8.371, 10.964], [3.586, 3.428, 8.99], [8.177, 3.922, 11.128], [8.646, 0.603, 7.283], [3.736, 4.133, 10.44], [1.56, 3.396, 6.877], [2.054, 3.38, 8.422], [3.085, 7.721, 9.207], [3.587, 4.922, 12.969], [1.096, 6.488, 10.862], [0.46, 0.065, 15.668], [2.134, 9.021, 9.271], [7.62, 7.162, 7.588], [9.89, 1.242, 5.047], [4.726, 0.668, 8.373], [5.245, 9.129, 10.708], [3.599, 6.359, 15.089], [8.622, 8.436, 7.586], [0.76, 9.281, 10.12], [6.838, 6.752, 8.93], [3.989, 1.853, 9.241], [1.454, 4.769, 14.762], [9.582, 4.357, 8.829], [0.354, 4.46, 6.598], [0.161, 7.788, 10.515], [4.675, 0.869, 5.113], [4.265, 4.461, 6.282], [1.11, 9.948, 11.531], [3.661, 10.243, 5.718], [2.19, 6.42, 9.639], [8.454, 5.859, 7.004], [1.708, 6.827, 12.299], [5.608, 1.663, 7.45], [9.516, 2.517, 13.859], [6.298, 7.531, 6.702], [10.18, 5.21, 20.168], [6.694, 1.612, 23.95], [5.028, 8.621, 20.161], [5.256, 1.611, 22.425], [5.78, 0.067, 15.682], [0.011, 5.106, 22.42], [6.368, 10.36, 22.138], [9.139, 5.105, 23.889], [3.842, 6.866, 21.945], [0.006, 1.61, 22.422], [7.822, 1.303, 19.346], [5.254, 8.612, 22.43], [3.84, 10.364, 21.942], [7.841, 10.359, 23.523], [9.1, 3.351, 21.937], [9.26, 7.506, 16.409], [7.844, 6.858, 23.523], [7.845, 3.356, 23.521], [7.457, 6.456, 19.008], [2.394, 5.187, 20.132], [3.883, 8.616, 23.902], [5.976, 5.134, 18.407], [4.989, 5.236, 20.207], [9.094, 6.861, 21.938], [3.43, 10.482, 19.895], [6.639, 8.394, 18.646], [1.442, 8.611, 23.95], [2.607, 8.751, 19.253], [2.591, 6.861, 23.527], [5.995, 1.49, 18.536], [6.377, 3.359, 22.129], [7.7, 8.756, 20.324], [5.673, 1.918, 16.539], [3.404, 3.381, 19.873], [1.128, 3.358, 22.13], [6.7, 5.107, 23.95], [9.088, 10.208, 19.836], [2.493, 6.502, 17.958], [5.056, 6.999, 18.103], [2.593, 3.358, 23.524], [2.442, 1.652, 20.067], [10.102, 3.738, 17.776], [1.12, 6.86, 22.137], [6.479, 10.18, 17.637], [1.118, 10.362, 22.136], [9.238, 7.122, 19.757], [2.589, 10.362, 23.526], [9.135, 8.61, 23.893], [5.973, 5.064, 16.335], [3.605, 6.99, 19.702], [3.884, 1.611, 23.899], [3.849, 3.357, 21.941], [1.133, 5.142, 18.521], [6.369, 6.861, 22.139], [1.448, 5.108, 23.95], [0.005, 8.611, 22.422], [5.26, 5.108, 22.426], [7.28, 7.795, 16.472], [9.671, 7.178, 14.397], [5.059, 1.474, 20.322], [9.091, 10.361, 21.936], [2.276, 3.534, 18.104], [4.1, 0.495, 18.076], [6.695, 8.61, 23.953], [10.253, 1.364, 20.296], [10.406, 8.669, 20.348], [1.442, 1.614, 23.951], [4.905, 3.324, 18.471], [5.642, 6.965, 15.608], [4.149, 0.782, 14.838], [3.888, 5.109, 23.895], [9.134, 1.605, 23.896], [7.38, 4.589, 13.547], [9.536, 0.78, 15.988], [1.7, 0.481, 16.591], [0.555, 8.554, 13.373], [6.013, 3.369, 14.906], [7.628, 3.907, 18.254], [2.591, 8.737, 14.014], [4.551, 9.666, 12.039], [9.157, 3.085, 19.756], [0.778, 0.2, 14.094], [9.862, 4.825, 13.877], [2.844, 0.356, 13.063], [8.856, 8.791, 18.209], [2.648, 8.508, 16.715], [8.144, 2.976, 15.96], [8.879, 5.42, 16.142], [3.236, 2.07, 16.704], [4.803, 8.796, 15.923], [3.882, 7.412, 12.91], [3.829, 3.656, 15.225]]}, "structure_after_r2SCAN": {"cell_angstrom": [10.5, 10.5, 29.0], "elements": "Si O O Si Si Si Si O O Si Si O Si O O O O O O Si O O Si O O O O Si O Si O Si O O O O O O Si O O O Si O Si O Si Si O Si O Si Si O O Si O O O O O O O Si O Si O O O O O O O O O Hf Hf Hf O O O Hf O Hf O Hf O Hf Hf Hf O O O Hf O O Hf Hf O O Hf Hf O O O Hf O O Hf O O Hf O O O O O Hf Hf O O Hf O O Hf O O Hf Hf O O O O O O O O O O O Hf O O O O O O Eu Eu O O O Eu O La Eu O La O O Eu O Eu O", "tags": "00011000001101010111011001100101111101110100111110001101111001001010101012121222221222212211211211212121112211121121212211221222211121121121112211111111111111111111", "positions_angstrom": [[0.76, 0.581, 5.74], [4.452, 4.374, 7.906], [8.65, 3.185, 6.63], [3.326, 4.91, 14.67], [9.333, 4.911, 10.317], [4.683, 7.5, 6.44], [5.706, 1.906, 5.833], [0.191, 9.733, 6.447], [2.17, 0.05, 5.088], [8.631, 1.666, 6.04], [7.171, 6.884, 10.497], [6.35, 5.798, 11.383], [9.533, 9.768, 7.59], [8.708, 6.399, 10.564], [4.379, 6.017, 5.827], [3.3, 2.422, 12.404], [1.183, 1.844, 6.666], [5.766, 3.418, 12.194], [6.176, 7.285, 13.829], [9.109, 1.72, 14.931], [5.341, 3.475, 5.568], [4.383, 7.861, 10.34], [9.192, 4.067, 16.987], [3.704, 10.429, 7.343], [3.813, 7.754, 7.796], [0.606, 8.971, 15.903], [0.3, 5.13, 11.03], [9.352, 4.511, 7.233], [2.787, 3.875, 5.93], [4.116, 3.684, 11.986], [4.206, 8.718, 5.45], [7.036, 4.453, 12.052], [10.238, 9.913, 9.056], [10.887, 6.712, 17.919], [7.72, 0.887, 14.658], [5.462, 10.128, 9.359], [7.197, 1.58, 5.29], [6.845, 8.418, 10.888], [3.593, 3.435, 9.004], [8.276, 3.945, 11.085], [8.646, 0.603, 7.283], [3.823, 4.146, 10.446], [1.56, 3.396, 6.877], [2.054, 3.38, 8.422], [3.163, 7.754, 9.241], [3.817, 4.95, 13.02], [1.218, 6.509, 10.879], [0.859, 0.103, 15.76], [2.229, 9.064, 9.336], [7.62, 7.162, 7.588], [9.89, 1.242, 5.047], [4.726, 0.668, 8.373], [5.398, 9.153, 10.659], [3.975, 6.342, 15.151], [8.622, 8.436, 7.586], [0.814, 9.313, 10.134], [6.859, 6.721, 8.932], [3.988, 1.851, 9.24], [1.749, 4.819, 14.851], [9.582, 4.357, 8.829], [0.354, 4.46, 6.598], [0.274, 7.789, 10.508], [4.675, 0.869, 5.113], [4.265, 4.461, 6.282], [1.113, 10.014, 11.532], [3.661, 10.243, 5.718], [2.298, 6.43, 9.643], [8.454, 5.859, 7.004], [1.875, 6.83, 12.296], [5.608, 1.663, 7.45], [9.847, 2.451, 13.739], [6.298, 7.531, 6.702], [10.834, 5.233, 20.138], [7.412, 1.597, 23.915], [5.702, 8.619, 20.158], [5.974, 1.596, 22.389], [6.214, 0.022, 15.82], [0.73, 5.091, 22.385], [7.087, 10.344, 22.102], [9.857, 5.09, 23.853], [4.561, 6.851, 21.91], [0.724, 1.595, 22.386], [8.505, 1.235, 19.302], [5.972, 8.597, 22.395], [4.559, 10.349, 21.907], [8.56, 10.344, 23.487], [9.819, 3.335, 21.902], [9.672, 7.483, 16.423], [8.562, 6.843, 23.488], [8.563, 3.34, 23.485], [8.096, 6.399, 18.92], [3.013, 5.271, 20.143], [4.601, 8.601, 23.867], [6.548, 5.111, 18.383], [5.628, 5.208, 20.202], [9.813, 6.845, 21.903], [4.162, 10.472, 19.879], [7.246, 8.379, 18.655], [2.16, 8.596, 23.914], [3.27, 8.754, 19.292], [3.31, 6.845, 23.492], [6.68, 1.527, 18.531], [7.096, 3.344, 22.094], [8.375, 8.681, 20.319], [6.23, 1.911, 16.583], [3.988, 3.475, 19.905], [1.846, 3.343, 22.094], [7.418, 5.091, 23.915], [9.752, 10.172, 19.824], [3.12, 6.51, 17.979], [5.67, 6.978, 18.136], [3.312, 3.343, 23.488], [3.19, 1.655, 19.995], [10.627, 3.809, 17.681], [1.839, 6.845, 22.101], [7.079, 10.173, 17.689], [1.837, 10.346, 22.101], [9.842, 7.119, 19.743], [3.308, 10.346, 23.491], [9.853, 8.595, 23.858], [6.382, 5.059, 16.339], [4.241, 7.007, 19.706], [4.603, 1.596, 23.864], [4.568, 3.342, 21.906], [1.706, 5.217, 18.524], [7.088, 6.846, 22.104], [2.166, 5.093, 23.914], [0.724, 8.596, 22.387], [5.979, 5.093, 22.39], [7.698, 7.834, 16.463], [9.999, 7.135, 14.428], [5.812, 1.378, 20.303], [9.809, 10.346, 21.9], [2.749, 3.572, 18.21], [4.761, 0.438, 18.029], [7.413, 8.594, 23.917], [10.95, 1.304, 20.261], [11.058, 8.633, 20.301], [2.16, 1.599, 23.916], [5.428, 3.312, 18.501], [6.012, 6.984, 15.683], [4.647, 0.832, 14.897], [4.606, 5.094, 23.859], [9.853, 1.59, 23.86], [7.638, 4.609, 13.517], [9.981, 0.899, 16.056], [2.085, 0.426, 16.747], [0.783, 8.638, 13.39], [6.32, 3.299, 14.888], [8.108, 3.757, 18.216], [2.896, 8.715, 14.046], [4.795, 9.699, 12.017], [9.824, 3.04, 19.7], [1.215, 0.31, 14.206], [10.154, 4.797, 13.908], [3.246, 0.411, 13.192], [9.408, 8.762, 18.188], [2.978, 8.47, 16.759], [8.626, 3.05, 15.838], [9.234, 5.458, 16.203], [3.683, 2.036, 16.884], [5.161, 8.792, 16.036], [4.191, 7.376, 12.928], [4.122, 3.643, 15.279]]}, "run_times": ["melt and quench of 2 cells with the learned potential PET-MAD, 64 runs (164 atoms): 1,841 to 7,386 s each on 4 vCPUs (AMD EPYC, Intel Xeon).", "r²SCAN relaxation in VASP, 128 runs (164 atoms): 1,684 to 7,032 s each on 16 vCPUs (AMD EPYC, Intel Xeon).", "HSE06 single point in VASP, 4 runs (164 atoms): 1,469 to 5,395 s each on 16 vCPUs (AMD EPYC, Intel Xeon)."]}